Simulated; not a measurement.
{"formula": "MgWNi14", "space_group": "P4/mmm", "property": "relaxed structure and formation energy", "method": {"name": "r²SCAN", "program": "dft", "known_error": "On magnetic metals in our tests, it missed measured formation enthalpies by 0.08 eV per atom and volumes by 2% on average. Its competing phases and elements may have used any of our builds. Put on one zero, their energies agreed within 0.13 meV per atom in nine of ten, but about one magnetic run in fifty ended in another state."}, "notes": ["A learned potential took the relaxation's first steps, and DFT finished it. No distortion of lower symmetry was looked for, except any that an order of spins or orbitals brings, so the crystal may be unstable against one.", "The values with spin–orbit coupling rest on a further run, with no atom moved and the spins started along c. All the others leave it out.", "The hull is built from a list of measured and predicted phases of these elements, in the same method. Most of those were relaxed by a learned potential and then loosely by DFT, which in a few left the potential's cell as it was.", "In our tests the cohesive energies of 22 transition metals missed by 0.4 eV per atom on average, and a compound carries its elements' errors in proportion.", "The states at the Fermi level are averaged over about 0.1 eV.", "A label such as Ni1 counts that element's sites, in the structure's order.", "The formation energy is relative to hcp Mg, bcc W and ferromagnetic fcc Ni.", "Our list of phases has no other structure of this formula, so none was compared.", "r²SCAN can give a metal moments that are too large, or that the real one lacks, and can choose the wrong order."], "structure": {"cell": {"a": 5.005, "c": 7.065}, "sites": [["Mg", "1a", 0, 0, 0], ["W", "1c", 0.5, 0.5, 0], ["Ni", "1b", 0, 0, 0.5], ["Ni", "1d", 0.5, 0.5, 0.5], ["Ni", "2e", 0, 0.5, 0.5], ["Ni", "2f", 0, 0.5, 0], ["Ni", "8r", 0.2525, 0.2525, 0.2581]], "relaxed_in": "r²SCAN", "before_relaxation": {"source": "a calculated one from the Alexandria database", "space_group": "P4/mmm", "cell": {"a": 5.069, "c": 7.122}, "sites": [["Mg", "1a", 0, 0, 0], ["W", "1c", 0.5, 0.5, 0], ["Ni", "1b", 0, 0, 0.5], ["Ni", "1d", 0.5, 0.5, 0.5], ["Ni", "2e", 0, 0.5, 0.5], ["Ni", "2f", 0, 0.5, 0], ["Ni", "8r", 0.2529, 0.2529, 0.2576]]}}, "values": {"formation_energy_eV_per_atom": -0.014, "energy_above_hull_meV_per_atom": 36, "cohesive_energy_eV_per_atom": 4.69, "band_gap_eV": 0.0, "states_at_fermi_level_per_eV_per_atom": 0.92, "unenhanced_sommerfeld_coefficient_mJ_per_K2_per_mol_of_atoms": 2.18, "density_g_per_cm3": 9.66, "volume_Å3_per_atom": 11.06, "magnetic_order": "ferromagnetic", "kind_of_order_is_decided_in_this_method": true, "net_moment_μB_per_formula_unit": 6.65, "formation_energy_with_spin_orbit_eV_per_atom": -0.013, "band_gap_with_spin_orbit_eV": 0.0, "states_at_fermi_level_with_spin_orbit_per_eV_per_atom": 0.92, "dimensions_of_bonding": 3, "is_polar": false, "nearest_neighbours_Å": {"Ni–Ni": 2.45, "Mg–Ni": 2.5, "W–Ni": 2.5}, "neighbours": {"Mg": "12 Ni (4 at 2.50 and 8 at 2.55 Å) [cuboctahedron]", "W": "12 Ni (4 at 2.50 and 8 at 2.53 Å) [cuboctahedron]", "Ni1, Ni2 and Ni3": "12 Ni at 2.45 to 2.50 Å [cuboctahedron]", "Ni4": "2 Mg at 2.50 Å, 2 W at 2.50 Å and 8 Ni at 2.54 Å [cuboctahedron]", "Ni5": "10 Ni at 2.45 to 2.54 Å, 1 W at 2.53 Å and 1 Mg at 2.55 Å [cuboctahedron]"}, "shortest_distances_of_other_pairs_Å": {"Mg–W": 3.54}, "lowest_mixture_of_other_formulas": [{"formula": "Ni", "share_of_atoms": 0.5}, {"formula": "WNi4", "space_group": "I4/m", "share_of_atoms": 0.312, "formation_energy_eV_per_atom": -0.061, "structure_is_from": "the Materials Project"}, {"formula": "MgNi2", "space_group": "P6_3/mmc", "share_of_atoms": 0.188, "formation_energy_eV_per_atom": -0.167, "structure_is_from": "the Materials Project"}], "energy_above_that_mixture_meV_per_atom": 36}, "run_times": {"relaxation_and_ground_state": ["The learned potential PET-OMat, first guess at the structure, which DFT may not use (16 atoms): 6 s on 4 vCPUs (AMD EPYC).", "r²SCAN single point, 12 runs (16 atoms): from 19 s (200 k-points, spin-polarised, light settings) to 2.1 min (245 k-points, spin-polarised, light settings) on 4 vCPUs (Intel Xeon), summing to 10 min.", "r²SCAN single point, 5 runs: from 21 s (16 atoms, 1,210 k-points, spin-polarised) to 75 s (32 atoms, 588 k-points, spin-polarised) on 16 vCPUs, summing to 3.9 min.", "r²SCAN relaxation, 3 runs: from 6 s (16 atoms, 216 k-points, 6 steps) to 5.0 min (32 atoms, 588 k-points, spin-polarised, 4 steps) on 16 vCPUs, summing to 5.5 min.", "r²SCAN single point with band energies (16 atoms, 1,176 k-points, bands at 144 k-points, spin-polarised): 1.9 min on 16 vCPUs (Intel Xeon).", "r²SCAN single point with density of states (16 atoms, 108 k-points, 864-point k-mesh for the density of states, spin-polarised): 27 s on 16 vCPUs (Intel Xeon).", "r²SCAN+SOC single point with density of states (16 atoms, 108 k-points, 864-point k-mesh for the density of states): 63 s on 16 vCPUs (Intel Xeon).", "Together these used 4.1 vCPU-hours."]}}